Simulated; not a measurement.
{"series": "Ions by the loss of tBu from AsHₙ(tBu), in the gas", "what_changes": "the number of H ligands, n", "about": "These values are gathered from the members' own records, and the series may have further members that aren't given here. A pair of members is compared in the methods that have both. The methods disagree on it if two put it in opposite orders, each by more than any stated margin, and it's otherwise too close to tell if one is within that margin. Signs are counted likewise. A percentage is null where the mean size is within the margin. Agreement between methods doesn't show that they're right.", "quantities": [{"quantity": "the threshold at 0 K of dissociative attachment, with the electron on what is lost, in eV", "methods_and_checks": ["A threshold is the least energy that an electron has to bring for the parts at rest, with no barrier or resonance calculated, and a negative one means that the step gives out energy. Single points in PySCF, in a triple-zeta basis with diffuse functions (quadruple zeta for CCSD(T)), on ωB97X-D3(BJ) structures, with a shared spin–orbit shift and, unless the value is vertical, zero-point energy. A member may never have been made. Each ion has the lowest form that any start reached. Other isomers weren't searched for, and may lie lower. Thresholds of attachment aren't checked against measurements."], "members": [{"member": "e⁻ + As(tBu) → As + tBu⁻", "ωB97M-V": 2.2, "PBE0-D3(BJ)": 2.27, "r²SCAN-D4": 2.18, "B2GP-PLYP-D3(BJ)": 2.19, "CCSD(T)": 2.02}, {"member": "e⁻ + AsH(tBu) → AsH + tBu⁻", "ωB97M-V": 2.36, "PBE0-D3(BJ)": 2.39, "r²SCAN-D4": 2.25, "B2GP-PLYP-D3(BJ)": 2.35, "CCSD(T)": 2.23}, {"member": "e⁻ + AsH2(tBu) → AsH2 + tBu⁻", "ωB97M-V": 2.52, "PBE0-D3(BJ)": 2.52, "r²SCAN-D4": 2.35, "B2GP-PLYP-D3(BJ)": 2.52, "CCSD(T)": 2.45}], "agreement": {"margin": 0.05, "all methods": {"on_each_member's_sign": {"agree": 3, "disagree": 0}, "on_each_pair's_order": {"agree": 3, "disagree": 0}}, "PBE0-D3(BJ) against ωB97M-V": {"on_each_member's_sign": {"agree": 3, "disagree": 0}, "on_each_pair's_order": {"agree": 3, "disagree": 0}, "mean_difference": 0.0333, "mean_absolute_difference_as_percent_of_the_mean_size": 1.4, "mean_absolute_difference_in_changes_between_members_as_percent_of_their_mean_size": 21.9}, "r²SCAN-D4 against ωB97M-V": {"on_each_member's_sign": {"agree": 3, "disagree": 0}, "on_each_pair's_order": {"agree": 3, "disagree": 0}, "mean_difference": -0.1, "mean_absolute_difference_as_percent_of_the_mean_size": 4.2, "mean_absolute_difference_in_changes_between_members_as_percent_of_their_mean_size": 46.9}, "B2GP-PLYP-D3(BJ) against ωB97M-V": {"on_each_member's_sign": {"agree": 3, "disagree": 0}, "on_each_pair's_order": {"agree": 3, "disagree": 0}, "mean_difference": -0.00667, "mean_absolute_difference_as_percent_of_the_mean_size": 0.3, "mean_absolute_difference_in_changes_between_members_as_percent_of_their_mean_size": 3.1}, "CCSD(T) against ωB97M-V": {"on_each_member's_sign": {"agree": 3, "disagree": 0}, "on_each_pair's_order": {"agree": 3, "disagree": 0}, "mean_difference": -0.127, "mean_absolute_difference_as_percent_of_the_mean_size": 5.4, "mean_absolute_difference_in_changes_between_members_as_percent_of_their_mean_size": 34.4}}}, {"quantity": "the threshold at 0 K of dissociative ionisation, in eV", "methods_and_checks": ["A threshold is the least energy that an electron has to bring for the parts at rest, with no barrier or resonance calculated, and a negative one means that the step gives out energy. Single points in PySCF, in a triple-zeta basis with diffuse functions (quadruple zeta for CCSD(T)), on ωB97X-D3(BJ) structures, with a shared spin–orbit shift and, unless the value is vertical, zero-point energy. A member may never have been made. Each ion has the lowest form that any start reached. Other isomers weren't searched for, and may lie lower. The check that follows covers only the members that are marked as within it. On 16 measured thresholds of dissociative ionisation (of halomethanes, three hydrides and three carbonyls), ωB97M-V is off by a mean of 0.25 eV (2.1%), which passes the limit of 3% that was set beforehand, as do its trends."], "members": [{"member": "e⁻ + As(tBu) → As⁺ + tBu + 2 e⁻", "note": "One determinant may give only part of the spin–orbit lowering of the free As⁺, so thresholds that produce it may be too high.", "ωB97M-V": 11.68, "PBE0-D3(BJ)": 11.85, "r²SCAN-D4": 11.91, "B2GP-PLYP-D3(BJ)": 11.73, "CCSD(T)": 11.81}, {"member": "e⁻ + AsH(tBu) → AsH⁺ + tBu + 2 e⁻", "ωB97M-V": 11.65, "PBE0-D3(BJ)": 11.77, "r²SCAN-D4": 11.82, "B2GP-PLYP-D3(BJ)": 11.7, "CCSD(T)": 11.76}, {"member": "e⁻ + AsH2(tBu) → AsH2⁺ + tBu + 2 e⁻", "ωB97M-V": 11.69, "PBE0-D3(BJ)": 11.77, "r²SCAN-D4": 11.79, "B2GP-PLYP-D3(BJ)": 11.73, "CCSD(T)": 11.78}], "agreement": {"margin": 0.05, "all methods": {"on_each_member's_sign": {"agree": 3, "disagree": 0}, "on_each_pair's_order": {"agree": 0, "disagree": 0, "too_close_to_tell": 3}}, "PBE0-D3(BJ) against ωB97M-V": {"on_each_member's_sign": {"agree": 3, "disagree": 0}, "on_each_pair's_order": {"agree": 0, "disagree": 0, "too_close_to_tell": 3}, "mean_difference": 0.123, "mean_absolute_difference_as_percent_of_the_mean_size": 1.1, "mean_absolute_difference_in_changes_between_members_as_percent_of_their_mean_size": null}, "r²SCAN-D4 against ωB97M-V": {"on_each_member's_sign": {"agree": 3, "disagree": 0}, "on_each_pair's_order": {"agree": 0, "disagree": 0, "too_close_to_tell": 3}, "mean_difference": 0.167, "mean_absolute_difference_as_percent_of_the_mean_size": 1.4, "mean_absolute_difference_in_changes_between_members_as_percent_of_their_mean_size": null}, "B2GP-PLYP-D3(BJ) against ωB97M-V": {"on_each_member's_sign": {"agree": 3, "disagree": 0}, "on_each_pair's_order": {"agree": 0, "disagree": 0, "too_close_to_tell": 3}, "mean_difference": 0.0467, "mean_absolute_difference_as_percent_of_the_mean_size": 0.4, "mean_absolute_difference_in_changes_between_members_as_percent_of_their_mean_size": null}, "CCSD(T) against ωB97M-V": {"on_each_member's_sign": {"agree": 3, "disagree": 0}, "on_each_pair's_order": {"agree": 0, "disagree": 0, "too_close_to_tell": 3}, "mean_difference": 0.11, "mean_absolute_difference_as_percent_of_the_mean_size": 0.9, "mean_absolute_difference_in_changes_between_members_as_percent_of_their_mean_size": null}}}, {"quantity": "the threshold at 0 K of dissociative attachment, with the electron on what remains, in eV", "methods_and_checks": ["A threshold is the least energy that an electron has to bring for the parts at rest, with no barrier or resonance calculated, and a negative one means that the step gives out energy. Single points in PySCF, in a triple-zeta basis with diffuse functions (quadruple zeta for CCSD(T)), on ωB97X-D3(BJ) structures, with a shared spin–orbit shift and, unless the value is vertical, zero-point energy. A member may never have been made. Each ion has the lowest form that any start reached. Other isomers weren't searched for, and may lie lower. Thresholds of attachment aren't checked against measurements."], "members": [{"member": "e⁻ + As(tBu) → As⁻ + tBu", "ωB97M-V": 1.27, "PBE0-D3(BJ)": 1.24, "r²SCAN-D4": 1.09, "B2GP-PLYP-D3(BJ)": 1.34, "CCSD(T)": 1.3}, {"member": "e⁻ + AsH(tBu) → AsH⁻ + tBu", "ωB97M-V": 1.17, "PBE0-D3(BJ)": 1.12, "r²SCAN-D4": 0.97, "B2GP-PLYP-D3(BJ)": 1.24, "CCSD(T)": 1.19}, {"member": "e⁻ + AsH2(tBu) → AsH2⁻ + tBu", "ωB97M-V": 1.19, "PBE0-D3(BJ)": 1.11, "r²SCAN-D4": 0.96, "B2GP-PLYP-D3(BJ)": 1.26, "CCSD(T)": 1.21}], "agreement": {"margin": 0.05, "all methods": {"on_each_member's_sign": {"agree": 3, "disagree": 0}, "on_each_pair's_order": {"agree": 2, "disagree": 0, "too_close_to_tell": 1}}, "PBE0-D3(BJ) against ωB97M-V": {"on_each_member's_sign": {"agree": 3, "disagree": 0}, "on_each_pair's_order": {"agree": 2, "disagree": 0, "too_close_to_tell": 1}, "mean_difference": -0.0533, "mean_absolute_difference_as_percent_of_the_mean_size": 4.4, "mean_absolute_difference_in_changes_between_members_as_percent_of_their_mean_size": 50.0}, "r²SCAN-D4 against ωB97M-V": {"on_each_member's_sign": {"agree": 3, "disagree": 0}, "on_each_pair's_order": {"agree": 2, "disagree": 0, "too_close_to_tell": 1}, "mean_difference": -0.203, "mean_absolute_difference_as_percent_of_the_mean_size": 16.8, "mean_absolute_difference_in_changes_between_members_as_percent_of_their_mean_size": 50.0}, "B2GP-PLYP-D3(BJ) against ωB97M-V": {"on_each_member's_sign": {"agree": 3, "disagree": 0}, "on_each_pair's_order": {"agree": 2, "disagree": 0, "too_close_to_tell": 1}, "mean_difference": 0.07, "mean_absolute_difference_as_percent_of_the_mean_size": 5.8, "mean_absolute_difference_in_changes_between_members_as_percent_of_their_mean_size": 0.0}, "CCSD(T) against ωB97M-V": {"on_each_member's_sign": {"agree": 3, "disagree": 0}, "on_each_pair's_order": {"agree": 2, "disagree": 0, "too_close_to_tell": 1}, "mean_difference": 0.0233, "mean_absolute_difference_as_percent_of_the_mean_size": 1.9, "mean_absolute_difference_in_changes_between_members_as_percent_of_their_mean_size": 10.0}}}]}